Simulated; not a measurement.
{"formula": "Mn3Ni4Al", "space_group": "I4/mmm", "property": "optical response and colour of a metal", "method": {"name": "r²SCAN", "program": "dft", "known_error": "In our tests on 21 metals, its reflectance near 633 nm missed the measured one by 4 percentage points in the median, but by 19 to 28 in copper, TiN and AuAl₂, and in an earlier test by 38 in VN."}, "notes": ["The spectrum is that of independent particles, without local fields or spin–orbit coupling. The free electrons' damping isn't calculated, but taken as 0.1 eV. The transitions between bands are smeared by 0.1 eV, and their lifetimes, which would smooth peaks and dips, are left out.", "A reflectance is a flat surface's at normal incidence, and the colour is that of its mirror reflection in daylight. They and ε are means over polarisations. The film is free-standing and has that mean ε, and the sunlight is AM1.5G. The sphere is far smaller than the wavelength, and a value for a range is a mean over photon energy. The dip is the lowest clear local minimum from 390 to 750 nm, and its place is only rough.", "These are the figures of the magnetic order that is given, and can change much with that order. The plasma energy and colour can be far off if the moments are false.", "The lowest plasmon is taken as the first energy at which ε₁ rises through zero with an ε₂ under 2, or under 5 if that zero is sharp. The strongest peak of energy loss can lie far higher. Over 8 eV ε₁ often grazes zero, so the plasmon can be many eV wide, and another zero could have counted. Its energy hasn't been tested against measurement.", "The remaining notes are on the crystal's structure and ground state.", "r²SCAN can give a metal moments that are too large, or that the real one lacks, and can choose the wrong order.", "r²SCAN's large moments on Mn made several metals' volumes over 5% too large in our tests."], "values": {"unscreened_plasma_energy_of_free_electrons_eV": 5.95, "least_unscreened_plasma_energy_over_polarisations_eV": 5.6, "polarisation_of_plasmon_and_onset": "along c", "lowest_plasmon_eV": 15.0, "interband_onset_eV": null, "reflectance_percent": {"450 nm": 41, "550 nm": 45, "633 nm": 49, "650 nm": 51}, "permittivity_at_633_nm": {"ε1": -1.1, "ε2": 14}, "dip_in_reflectance": {"wavelength_nm": 420, "reflectance_percent": 39}, "interband_ε2": {"0.5 eV": 32, "0.75 eV": 18, "1 eV": 11, "1.25 eV": 9.5, "1.5 eV": 12, "2 eV": 13, "3 eV": 11, "5 eV": 7.5}, "plasmonic_quality_−ε1/ε2_at_633_nm": 0.08, "colour_CIELAB": {"L*": 73, "a*": 1, "b*": 5, "C*": 5}, "sunlight_absorbed_by_an_opaque_piece_percent": 41, "daylight_through_a_10_nm_film_percent": 34, "width_of_hyperbolic_range_eV": 0.0, "absorption_of_a_small_sphere_in_water_um2_per_um3": {"400 to 700 nm": 19, "700 to 1350 nm": 7.6}, "mean_interband_ε2_from_800_to_2500_nm": 15}, "structure": {"cell": {"a": 4.01, "c": 12.147}, "sites": [["Mn", "2a", 0, 0, 0], ["Mn", "4e", 0, 0, 0.2513], ["Ni", "8g", 0, 0.5, 0.124], ["Al", "2b", 0, 0, 0.5]], "relaxed_in": "r²SCAN", "starting_structure": "a calculated one from the Alexandria database"}, "ground_state": {"method": "r²SCAN", "program": "dft", "energy_above_hull_meV_per_atom": 15, "magnetic_order": "ferromagnetic"}, "notes_on_the_results": {"notes": ["The free electrons' plasma energy is 5.95 eV (5.6 across c and 6.6 along c). The plasmon is given for light polarised along c, where the crystal conducts best. That polarisation's ε₁ first rises through zero at 2.12 eV, but with an ε₂ of 7.8 that is too damped to count as a plasmon. The lowest zero that is sharp, or has little loss, is the plasmon at 15.00 eV.", "Up to 8 eV, the mean ε₂ of the transitions between bands has local peaks of 14 at 1.7 eV and 14 at 3.9 eV. For light polarised along c, the ε₂ of the transitions between bands is already over 1 at 0.3 eV, the lowest energy that is looked at, so no onset is given. A clear window, in which it stays under 1 just above the plasmon, is looked for only where the plasmon lies under 5 eV.", "At 633 nm, depending on the polarisation, it reflects 51% across c and 46% along c, a contrast of 5 points.", "The absorption of a small sphere of it in water has no strong, clear peak between 0.5 and 5 eV, but rises to 71 μm² per μm³ by 5 eV. The sphere's plasmon needs ε₁ near −3.5 and a small ε₂.", "From 2.12 eV to 2.62 eV, ε₁ is negative for one polarisation and positive for another, and that is the widest of several such stretches. But to count as hyperbolic it has to be larger in size than ε₂ in both, and no such range is 0.05 eV wide. Within that stretch it comes nearest at 2.20 eV, where ε is −1.0 + 15i across c and 1.0 + 8.2i along c."]}, "run_times": {"this_property": ["r²SCAN single point with independent-particle optics (8 atoms, 864 k-points, 138 bands, k·p interpolation between the k-points, spin-polarised): 3.9 min on 4 vCPUs (AMD EPYC)."]}}